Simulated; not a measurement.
{"title": "The resistivity that dilute Br adds to Rh", "method": "Plane-wave PAW DFT in our DFT code, at 570 eV with a Fermi–Dirac smearing of 0.1 eV. In a small cell of 64 sites, r²SCAN relaxed each defect from one or more shaken starts with no symmetry, and the lowest end was searched for lower electronic and magnetic states in each functional but LAK, which is run without spin, and only where r²SCAN finds no moment. A moment that gains under 0.01 eV is dropped. That form, and up to two within 0.2 eV of it, were then relaxed with their symmetry held in a large cell of 216 sites at the crystal's own lattice, which chose between them. The resistivity is that of a lone defect in the infinite metal, to all orders in the large cell's self-consistent potential (on 4×4×4 k-points), and is averaged over its equivalent sites and orientations. One at.% is one defect for each 100 of the crystal's atoms. PBEsol, RPBE and LAK take the same structure, scaled to their own volume of the crystal. It's the cold, dilute limit, with no phonons, clusters or Kondo effect, and with no spin–orbit coupling unless that is named.", "our tests": "In our r²SCAN tests on about ten symmetric defects in six good metals, a denser mesh or a smearing of 0.04 eV changed the resistivity by at most 2%, and a cell of half the size by at most 4% (or 5% for one very weak scatterer). On 28 impurities' places, about twice as many fresh starts of the same kinds found nothing lower by more than about 0.01 eV, but other kinds of start often did. The functionals' spread is no bound on the error. Where H, B, C, N, O, F, P, S, Cl or Ar stands for a host atom, it was also searched from farther off that site. That found a lower form or pair at about one site in five, as their records say. Other guests had that search only in a few roomy hosts. About 600 of the searched sites also had a wider search in VASP, which led to a still lower form or pair at about 4% of them, so some of the rest probably have one too.", "lab check": "This method passed its lab check on elemental metals. The main method differed from the measured residual resistivities of 67 solutes and vacancies, in 12 elemental metals, by 30% on average, where our limit for passing is 35%. The 6 vacancies were off by a factor of 1.6 on average (5 too high), and the 12 solutes in cobalt by a factor of 1.6 on average (11 too low). The worst was a magnetic solute, too low by a factor of 4.9 in r²SCAN, but within a quarter in three other functionals. The main method differed from 6 less certain values, among them Ru's only two, by a factor of 2.3 on average. We found no measurement for Rh, Ir or a compound.", "host": {"formula": "Rh", "structure": "fcc", "space group": "Fm-3m (225)", "a, b and c in r²SCAN, Å": [3.802, 3.802, 3.802]}, "defects": [{"defect": "Br on the Rh site", "the added resistivity in the dilute limit, in µΩ·cm per at.%, as a mean over directions": {"r²SCAN": 4.35, "PBEsol": 4.42, "RPBE": 4.39, "LAK": 4.28}, "the methods' range, as % of their mean": 3, "that resistivity from the small cell, in r²SCAN": {"relaxed": 4.34, "with the host's atoms left on their sites": 4.26}, "the relaxed defect, in r²SCAN": {"nearest atoms' distances from it, Å (and those of their sites in the perfect crystal)": ["12 Rh at 2.75 (2.69)"], "largest move of a host atom, Å": 0.06, "swelling of the crystal at a fixed number of sites, Å³, from the stress": 5.8, "Bader charge, e": -0.18}, "search": {"starts": 1}}], "series": ["The resistivity of Br in place of an atom in conductors for wiring", "The resistivity of foreign atoms on the Rh site of Rh"], "structures, in r²SCAN": {"crystal": {"primitive vectors, Å": [[0.0, 1.9011, 1.9011], [1.9011, 0.0, 1.9011], [1.9011, 1.9011, 0.0]], "atoms, Å": ["Rh 0 0 0"], "supercell, in primitive vectors": [[6, 0, 0], [0, 6, 0], [0, 0, 6]]}, "Br on the Rh site": {"place in the crystal, Å": [0.0, 0.0, 0.0], "nearest atoms, from there": ["Br 0 0 0", "Rh 1.942 1.942 0", "Rh -1.942 -1.942 0", "Rh 1.942 0 1.942", "Rh 0 -1.942 1.942", "Rh -1.942 0 -1.942", "Rh 0 1.942 -1.942", "Rh 0 1.942 1.942", "Rh -1.942 0 1.942", "Rh -1.942 1.942 0", "Rh 0 -1.942 -1.942", "Rh 1.942 0 -1.942", "Rh 1.942 -1.942 0", "Rh 0 0 3.793", "Rh 0 3.793 0", "Rh -3.793 0 0", "Rh 3.793 0 0", "Rh 0 -3.793 0", "Rh 0 0 -3.793"]}}, "run_times": ["r²SCAN relaxation of the perfect crystal in our DFT code (1 atoms): 4 s on 8 vCPUs (AMD EPYC).", "r²SCAN relaxations from several starts, without symmetry, in our DFT code (64 atoms): 1,117 s on 16 vCPUs (Intel Xeon).", "r²SCAN search for lower electronic states in our DFT code (64 atoms): 303 s on 16 vCPUs (AMD EPYC 9R45).", "PBEsol stresses of the perfect crystal, for its volume, in our DFT code (1 atoms): 6 s on 8 vCPUs (AMD EPYC).", "PBEsol search for lower electronic states in our DFT code (64 atoms): 380 s on 16 vCPUs (Intel Xeon).", "RPBE stresses of the perfect crystal, for its volume, in our DFT code (1 atoms): 6 s on 8 vCPUs (AMD EPYC).", "RPBE search for lower electronic states in our DFT code (64 atoms): 212 s on 16 vCPUs (Intel Xeon).", "r²SCAN relaxation in our DFT code (216 atoms): 132 s on 16 vCPUs (Intel Xeon 6975P-C).", "r²SCAN residual resistivity in our DFT code, 3 runs (64 to 216 atoms): 41 to 909 s each on 16 vCPUs (AMD EPYC, Intel Xeon 6975P-C, Intel Xeon Platinum 8488C).", "PBEsol residual resistivity in our DFT code (216 atoms): 607 s on 16 vCPUs (Intel Xeon).", "RPBE residual resistivity in our DFT code (216 atoms): 514 s on 16 vCPUs (Intel Xeon).", "LAK stresses of the perfect crystal, for its volume, in our DFT code (1 atoms): 7 s on 8 vCPUs (AMD EPYC).", "LAK residual resistivity in our DFT code (216 atoms): 332 s on 16 vCPUs (AMD EPYC).", "r²SCAN single point on the perfect supercell in our DFT code, 2 runs (64 to 216 atoms): 8 to 53 s each on 16 vCPUs (AMD EPYC).", "PBEsol single point on the perfect supercell in our DFT code (216 atoms): 42 s on 16 vCPUs (AMD EPYC).", "RPBE single point on the perfect supercell in our DFT code (216 atoms): 40 s on 16 vCPUs (AMD EPYC).", "r²SCAN stresses of the perfect crystal, for its volume, in our DFT code (1 atoms): 9 s on 8 vCPUs (AMD EPYC)."]}